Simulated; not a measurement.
{"formula": "LiLaMg2Ge2", "space_group": "P-3m1", "property": "Bader charges", "method": {"name": "r²SCAN, with Bader's analysis of the density", "program": "our DFT code", "known_error": "In our tests on over 100 crystals, our DFT code's and VASP's mean charges of an element differed by 0.01 e in the median, and by about 0.3 e at most, in perchlorates, where our DFT code's match a calculation with all the electrons."}, "notes": ["A Bader charge is not an oxidation state: in a salt it's usually smaller, and in an alloy it also counts how the atoms share the space.", "Our own script averages the atoms' charges, and gives any maximum of the density on a bond between two like atoms of a non-metal or metalloid to those atoms.", "Electrons between the atoms, as in an electride, count as an atom's unless the density has a maximum there."], "values": {"mean_charges_e": {"Li": 0.85, "La": 1.52, "Mg": 1.49, "Ge": -2.67}, "mean_basin_volumes_Å3": {"Li": 3.9, "La": 24.2, "Mg": 7.3, "Ge": 43.2}}, "structure": {"cell": {"a": 4.528, "c": 7.278}, "sites": [["Li", "1a", 0, 0, 0], ["La", "1b", 0, 0, 0.5], ["Mg", "2d", "1/3", "2/3", 0.1475], ["Ge", "2d", "1/3", "2/3", 0.7526]], "relaxed_in": "r²SCAN", "starting_structure": "a calculated one from the Alexandria database"}, "ground_state": {"method": "r²SCAN", "program": "our DFT code", "energy_above_hull_meV_per_atom": 0, "magnetic_order": "none"}, "run_times": {"this_property": ["Our DFT code, r²SCAN single point with Bader charges (6 atoms, 847 k-points): 7 s on 4 vCPUs (AMD EPYC)."]}}